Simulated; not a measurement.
{"formula": "La2Ga4O9", "space_group": "Pbam", "property": "electronic permittivity and Born charges", "method": {"name": "HSE06 perturbation theory, with the ions held, on the structure from r²SCAN", "program": "dft", "known_error": "In our tests of HSE06 on 19 crystals without moments, the electronic permittivity was typically 2% from the measured one, and at worst 35% too low."}, "notes": ["Those differ slightly, which adds to the error of any difference between the runs, and can by itself fail a check.", "The indices and the reflectance, at normal incidence, hold well below the gap and above the vibrations, and the polarisability is by Clausius and Mossotti's relation. A single permittivity is a mean over directions, and the single index and the reflectance follow from the mean electronic permittivity. The principal indices are listed lowest first, and the birefringence is their spread.", "Tensors have x along a and y in the plane of a and b, and a Born tensor is that of the atom at its site's listed position, with a row for each direction of the field. An element's sites are numbered in the structure's order.", "The remaining notes are on the crystal's structure and ground state.", "The gap in r²SCAN is typically 20 to 30% too narrow, by our tests."], "caution": "Some of these results are doubtful; see the notes after them.", "values": {"electronic_permittivity": 3.67, "refractive_index": 1.91, "principal_refractive_indices": [1.896, 1.923, 1.926], "birefringence": 0.03, "reflectance_below_the_gap": 0.099, "electronic_polarisability_Å3_per_formula_unit": 22.2, "electronic_permittivity_tensor": [[3.71, 0, 0], [0, 3.7, 0], [0, 0, 3.59]], "born_charges_e": [{"site": "La", "mean": 4.09, "tensor": [[4.68, 0.89, 0], [0.72, 4.1, 0], [0, 0, 3.5]]}, {"site": "Ga1", "mean": 3.2, "tensor": [[2.85, -0.15, 0], [-0.05, 3.28, 0], [0, 0, 3.46]]}, {"site": "Ga2", "mean": 2.86, "tensor": [[2.8, -0.14, 0], [-0.14, 2.93, 0], [0, 0, 2.85]]}, {"site": "O1", "mean": -2.12, "tensor": [[-2.07, -0.81, 0], [-0.66, -2.52, 0], [0, 0, -1.76]]}, {"site": "O2", "mean": -2.4, "tensor": [[-2.05, 0.09, 0], [0.26, -3.14, 0], [0, 0, -2.02]]}, {"site": "O3", "mean": -2.1, "tensor": [[-2.46, -0.59, 0], [-0.47, -1.65, 0], [0, 0, -2.19]]}, {"site": "O4", "mean": -2.3, "tensor": [[-2.39, 0.07, 0.05], [0.23, -2.13, 0.29], [0.14, 0.28, -2.36]]}]}, "structure": {"cell": {"a": 7.746, "b": 8.692, "c": 5.875}, "sites": [["La", "4g", 0.152, 0.318, 0], ["Ga", "4e", 0, 0, 0.256], ["Ga", "4h", 0.1404, 0.6656, 0.5], ["O", "2d", 0, 0.5, 0.5], ["O", "4g", 0.1615, 0.0493, 0], ["O", "4h", 0.1449, 0.0744, 0.5], ["O", "8i", 0.1021, 0.7796, 0.24]], "relaxed_in": "r²SCAN", "starting_structure": "a calculated one from the Alexandria database"}, "ground_state": {"method": "r²SCAN", "program": "dft", "energy_above_hull_meV_per_atom": 93, "magnetic_order": "none"}, "notes_on_the_results": {"notes": ["The field's k-mesh was a little too coarse. So HSE06's response is corrected by two thirds of the change that r²SCAN shows from that mesh to a converged one, since HSE06's electronic permittivity changed by about that share in our tests. Uncorrected, the mean electronic permittivity is 3.64.", "The structure's stability wasn't tested in HSE06. In r²SCAN a vibration at Γ is imaginary, at 164i cm⁻¹."]}, "run_times": {"this_property": ["HSE06 single point (30 atoms, 8 k-points): 18 s on 16 vCPUs (AMD EPYC).", "HSE06 DFPT permittivity and Born charges with their ground state (30 atoms, 8 k-points): 16 min on 16 vCPUs (AMD EPYC).", "r²SCAN DFPT permittivity and Born charges with their ground state (30 atoms, 8 k-points): 90 s on 16 vCPUs (AMD EPYC).", "r²SCAN DFPT permittivity and Born charges with their ground state (30 atoms, 24 k-points, further k-points of its own for the field's response): 38 s on 16 vCPUs (AMD EPYC).", "Together these used 4.9 vCPU-hours."]}}